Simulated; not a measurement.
{"formula": "Sr5V3O12Cl", "space_group": "P6_3/m", "property": "elastic stiffness", "method": {"name": "r²SCAN, from the stresses under strains of about 1% with the atoms relaxed, at 0 K", "program": "dft", "known_error": "In our tests of r²SCAN on semiconductors and insulators without moments, the bulk modulus was typically 6% from the measured one (167 crystals), and the shear modulus 4%, mostly too high (57)."}, "notes": ["The constants are the independent ones, in Voigt's notation, with x along a and y in the plane of a and b.", "The first three moduli are a polycrystal's, as Hill's means of Reuss's and Voigt's bounds, and they give the sound speeds and the Debye temperature. The hydrostatic bulk modulus is a single crystal's, in the limit of zero pressure. The minimum conductivity is Cahill's estimate of what vibrations alone would carry in the same solid fully disordered, at high temperature, and isn't the crystal's.", "An elastically stable crystal can still have unstable vibrations.", "The remaining notes are on the crystal's structure and ground state.", "In our tests on thirteen oxides of pentavalent V, the gap in r²SCAN was from 13% narrower than the measured one to 30% wider, and more often wider."], "structure": {"cell": {"a": 10.236, "c": 7.278}, "sites": [["Sr", "4f", "1/3", "2/3", -0.0024], ["Sr", "6h", 0.2516, -0.0007, 0.25], ["V", "6h", 0.0337, 0.6267, 0.25], ["O", "6h", 0.1298, 0.5287, 0.25], ["O", "6h", 0.4884, 0.3301, 0.25], ["O", "12i", 0.0956, 0.7424, 0.0637], ["Cl", "2b", 0, 0, 0]], "relaxed_in": "r²SCAN", "starting_structure": "a measured one from the Crystallography Open Database"}, "values": {"bulk_modulus_GPa": 62.2, "shear_modulus_GPa": 32.4, "young_modulus_GPa": 82.9, "poisson_ratio": 0.28, "elastically_stable": true, "elastic_constants_GPa": {"C11": 90.5, "C12": 24.0, "C13": 56.7, "C33": 149, "C44": 33.8}, "density_g_per_cm3": 4.12, "hydrostatic_bulk_modulus_GPa": 57.3, "bulk_modulus_bounds_GPa": [57.3, 67.2], "shear_modulus_bounds_GPa": [31.8, 33.0], "universal_anisotropy_index": 0.36, "bulk_over_shear_modulus": 1.92, "young_moduli_along_x_y_z_GPa": [68.8, 68.8, 92.8], "linear_compressibilities_along_x_y_z_per_TPa": [8.68, 8.68, 0.1], "longitudinal_sound_speed_km_per_s": 5.06, "transverse_sound_speed_km_per_s": 2.81, "mean_sound_speed_km_per_s": 3.13, "debye_temperature_K": 372, "minimum_lattice_thermal_conductivity_W_per_m_K": 0.95}, "ground_state": {"method": "r²SCAN", "program": "dft", "energy_above_hull_meV_per_atom": 0, "magnetic_order": "none"}, "run_times": {"this_property": ["r²SCAN relaxation in a fixed cell for the elastic constants, 5 runs (42 atoms, 36 k-points): from 14 s (1 step) to 50 s (5 steps) on 16 vCPUs (AMD EPYC), summing to 3.0 min."]}}